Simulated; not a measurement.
{"material": "β-Al₀.₅In₀.₅GaO₃/β-Ga₂O₃ on β-Al₀.₅In₀.₅GaO₃(010)", "family": "junctions of β-Ga₂O₃'s alloys", "design": {"substrate": "beta-Al0.5In0.5GaO3", "face": "010", "first": "beta-Al0.5In0.5GaO3", "second": "beta-Ga2O3"}, "junction": "β-Al₀.₅In₀.₅GaO₃/β-Ga₂O₃ on β-Al₀.₅In₀.₅GaO₃(010)", "structure": "β-gallia", "substrate": "β-Al₀.₅In₀.₅GaO₃", "face": "(010)", "method": {"program": "dft", "version": "0.2.0 for most permittivities and relaxations of superlattices", "settings": "PAW at 520 eV. Each layer is relaxed in r²SCAN as a strained bulk crystal. Its band edges are those of a dielectric-dependent hybrid, which is PBE0 with its share of exact exchange set once to the inverse of the layer's electronic permittivity in r²SCAN. r²SCAN adds the shifts from a finer k-mesh and from spin–orbit coupling. The potentials at the atoms of an r²SCAN superlattice line up the two layers, whose middles are held while the interfaces relax, and the barriers are the mean of its two interfaces'."}, "check_against_measurements": {"summary": "The barrier for electrons was compared with 10 measured junctions of β-(Al,Ga)₂O₃ on β-Ga₂O₃ (Bhuiyan et al., 2020, 2021 and 2023; Wakabayashi et al., 2018), each a valence offset from photoemission plus measured gaps, with up to 52% Al, which was rounded to eighths. Its mean error was 0.07 eV in a value and 0.12 eV in a change between two junctions, but nine of the ten come from one laboratory and are uncertain by 0.15 to 0.2 eV, and four are on (100), which isn't offered here since its calculated value depends by up to 0.2 eV on where the alloy's cell is cut. The barrier for holes, on which the type of alignment rests, failed its check, and the face's effect, alloys with In or more Al, other substrates and the gaps are unchecked.", "properties": {"barrier for electrons": {"bar": "met", "least_change_taken_as_resolved": "0.2 eV"}}, "failed": {"barrier for holes": "an error in a change of 0.133 eV, against a bar of 0.06 and 0.125 for predicting no change"}}, "warnings": "An alloy is one small ordered cell, the interfaces are undoped, and the atoms don't vibrate. Whether a layer could be grown, or would relax its strain, separate or take another structure, is untested.", "definitions": "The barrier for electrons is the second layer's conduction edge less the first's, and that for holes is the first's valence edge less the second's. Of the four methods, the last is the result, and the only one that the check against measurements speaks of. The substrate only sets the lattice in the plane. Strain is positive under tension, against a lattice that in an alloy is interpolated linearly between calculated ones.", "barriers_from_the_first_layer_into_the_second_eV": {"r²SCAN": {"electrons": -0.028, "holes": 0.213}, "HSE06": {"electrons": 0.028, "holes": 0.224}, "dielectric-dependent hybrid": {"electrons": -0.019, "holes": 0.132}, "that hybrid with spin–orbit coupling": {"electrons": -0.02, "holes": 0.131}}, "calculated_alignment": "between straddling and staggered, as one barrier is under 0.1 eV", "layers": [{"material": "β-Al₀.₅In₀.₅GaO₃", "is_an_ordered_model_of_an_alloy": true, "strains_along_the_cell_vectors_in_the_plane_percent": [0.0, 0.0], "principal_strains_in_the_plane_percent": [0.0, 0.0], "strain_along_the_growth_percent": -0.03, "mean_bonds_A": {"In–O": 2.142, "Al–O": 1.973, "Ga–O in tetrahedra": 1.849}, "electronic_permittivity_r2scan": 3.63, "share_of_exact_exchange": 0.276, "orbitals_of_the_edges_r2scan": {"valence": {"O 2p": 0.985, "Ga 3d": 0.009}, "conduction": {"O 2s": 0.279, "O 2p": 0.085, "In 5s": 0.23, "In 5p": 0.011, "Al 3s": 0.075, "Ga 4s": 0.31, "Ga 4p": 0.006}}, "gap_eV": {"r²SCAN": 2.635, "HSE06": 3.708, "dielectric-dependent hybrid": 4.683, "that hybrid with spin–orbit coupling": 4.685}, "structure_before_relaxing_A": {"symbols": ["O", "O", "O", "O", "O", "O", "O", "O", "O", "O", "O", "O", "In", "In", "Al", "Al", "Ga", "Ga", "Ga", "Ga"], "cell": [[5.867, 0.0, 0.0], [-2.791328, 12.19051, 0.0], [0.0, 0.0, 3.1]], "positions": [[0.184801, 2.011434, 0.0], [2.820221, 2.108958, 0.0], [0.12332, 6.046493, 0.0], [2.952352, 6.144017, 0.0], [0.255451, 10.081551, 0.0], [2.890871, 10.179076, 0.0], [4.348016, 0.048762, 1.55], [1.651115, 3.986297, 1.55], [4.286535, 4.083821, 1.55], [-1.210863, 8.106689, 1.55], [1.424557, 8.204213, 1.55], [-1.272343, 12.141748, 1.55], [3.075711, 4.144773, 0.0], [-3.8e-05, 8.045736, 0.0], [1.395626, 1.950482, 1.55], [1.680047, 10.240028, 1.55], [4.413046, 1.097146, 0.0], [-1.337373, 11.093364, 0.0], [0.058291, 4.998109, 1.55], [3.017382, 7.192401, 1.55]]}, "structure_after_relaxing_A": {"symbols": ["O", "O", "O", "O", "O", "O", "O", "O", "O", "O", "O", "O", "In", "In", "Al", "Al", "Ga", "Ga", "Ga", "Ga"], "cell": [[5.867, 0.0, 0.0], [-2.791328, 12.19051, 0.0], [0.0, 0.0, 3.098988]], "positions": [[0.205094, 1.839308, 0.0], [2.73664, 1.928002, 0.0], [0.150124, 5.924859, 0.0], [2.925549, 6.265651, 0.0], [0.339033, 10.262508, 0.0], [2.870579, 10.351202, 0.0], [4.369577, 0.032636, 1.549494], [1.502623, 3.76859, 1.549494], [4.369345, 3.998064, 1.549494], [-1.293673, 8.192446, 1.549494], [1.573049, 8.42192, 1.549494], [-1.293904, 12.157874, 1.549494], [2.991902, 4.097412, 0.0], [0.08377, 8.093098, 0.0], [1.339059, 1.801364, 1.549494], [1.736614, 10.389145, 1.549494], [4.398621, 1.035253, 0.0], [-1.322949, 11.155257, 0.0], [0.049212, 4.916949, 1.549494], [3.02646, 7.27356, 1.549494]]}}, {"material": "β-Ga₂O₃", "is_an_ordered_model_of_an_alloy": false, "strains_along_the_cell_vectors_in_the_plane_percent": [1.0, 2.06], "principal_strains_in_the_plane_percent": [0.73, 2.72], "strain_along_the_growth_percent": -1.05, "mean_bonds_A": {"Ga–O": 2.011, "Ga–O in tetrahedra": 1.854}, "electronic_permittivity_r2scan": 3.81, "share_of_exact_exchange": 0.262, "orbitals_of_the_edges_r2scan": {"valence": {"O 2p": 0.985, "Ga 4p": 0.006, "Ga 3d": 0.006}, "conduction": {"O 2s": 0.311, "O 2p": 0.009, "Ga 4s": 0.663, "Ga 4p": 0.018}}, "gap_eV": {"r²SCAN": 2.82, "HSE06": 3.961, "dielectric-dependent hybrid": 4.796, "that hybrid with spin–orbit coupling": 4.796}, "structure_before_relaxing_A": {"symbols": ["O", "O", "O", "O", "O", "O", "O", "O", "O", "O", "O", "O", "Ga", "Ga", "Ga", "Ga", "Ga", "Ga", "Ga", "Ga"], "cell": [[5.867, 0.0, 0.0], [-2.791328, 12.19051, 0.0], [0.0, 0.0, 3.008093]], "positions": [[0.184801, 2.011434, 0.0], [2.820221, 2.108958, 0.0], [0.12332, 6.046493, 0.0], [2.952352, 6.144017, 0.0], [0.255451, 10.081551, 0.0], [2.890871, 10.179076, 0.0], [4.348016, 0.048762, 1.504047], [1.651115, 3.986297, 1.504047], [4.286535, 4.083821, 1.504047], [-1.210863, 8.106689, 1.504047], [1.424557, 8.204213, 1.504047], [-1.272343, 12.141748, 1.504047], [3.075711, 4.144773, 0.0], [-3.8e-05, 8.045736, 0.0], [1.395626, 1.950482, 1.504047], [1.680047, 10.240028, 1.504047], [4.413046, 1.097146, 0.0], [-1.337373, 11.093364, 0.0], [0.058291, 4.998109, 1.504047], [3.017382, 7.192401, 1.504047]]}, "structure_after_relaxing_A": {"symbols": ["O", "O", "O", "O", "O", "O", "O", "O", "O", "O", "O", "O", "Ga", "Ga", "Ga", "Ga", "Ga", "Ga", "Ga", "Ga"], "cell": [[5.867, 0.0, 0.0], [-2.791328, 12.19051, 0.0], [0.0, 0.0, 3.006998]], "positions": [[0.184939, 1.973261, -0.0], [2.835081, 2.122093, -0.0], [0.123, 6.054401, -0.0], [2.952673, 6.136108, -0.0], [0.240592, 10.068417, -0.0], [2.890733, 10.217248, -0.0], [4.348336, 0.040853, 1.503499], [1.636256, 3.973162, 1.503499], [4.286397, 4.121993, 1.503499], [-1.210725, 8.068516, 1.503499], [1.439417, 8.217348, 1.503499], [-1.272664, 12.149656, 1.503499], [3.054047, 4.167716, -0.0], [0.021626, 8.022793, -0.0], [1.417289, 1.927538, 1.503499], [1.658383, 10.262971, 1.503499], [4.420685, 1.098929, -0.0], [-1.345013, 11.091581, 0.0], [0.050651, 4.996326, 1.503499], [3.025021, 7.194184, 1.503499]]}}], "superlattice": {"thicknesses_A": {"β-Al₀.₅In₀.₅GaO₃": 10.8, "β-Ga₂O₃": 10.5}, "atoms_held": [2, 5, 9, 12, 16, 19, 22, 25, 29, 32, 36, 39, 44, 47, 50, 53, 58, 61, 64, 67, 71, 74, 78, 81, 85, 88, 93, 96, 100, 103, 107, 110, 113, 116, 121, 124, 127, 130, 135, 138], "structure_before_relaxing_A": {"symbols": ["O", "O", "O", "O", "O", "O", "O", "O", "O", "O", "O", "O", "O", "O", "O", "O", "O", "O", "O", "O", "O", "O", "O", "O", "O", "O", "O", "O", "O", "O", "O", "O", "O", "O", "O", "O", "O", "O", "O", "O", "O", "O", "In", "In", "In", "In", "In", "In", "In", "Al", "Al", "Al", "Al", "Al", "Al", "Al", "Ga", "Ga", "Ga", "Ga", "Ga", "Ga", "Ga", "Ga", "Ga", "Ga", "Ga", "Ga", "Ga", "Ga", "O", "O", "O", "O", "O", "O", "O", "O", "O", "O", "O", "O", "O", "O", "O", "O", "O", "O", "O", "O", "O", "O", "O", "O", "O", "O", "O", "O", "O", "O", "O", "O", "O", "O", "O", "O", "O", "O", "O", "O", "O", "O", "Ga", "Ga", "Ga", "Ga", "Ga", "Ga", "Ga", "Ga", "Ga", "Ga", "Ga", "Ga", "Ga", "Ga", "Ga", "Ga", "Ga", "Ga", "Ga", "Ga", "Ga", "Ga", "Ga", "Ga", "Ga", "Ga", "Ga", "Ga"], "cell": [[5.867, 0.0, 0.0], [-2.791328, 12.19051, 0.0], [0.0, 0.0, 21.370951]], "positions": [[0.205094, 1.839308, 0.0], [0.205094, 1.839308, 3.098988], [0.205094, 1.839308, 6.197976], [0.205094, 1.839308, 9.296964], [2.73664, 1.928002, 3.098988], [2.73664, 1.928002, 6.197976], [2.73664, 1.928002, 9.296964], [0.150124, 5.924859, 0.0], [0.150124, 5.924859, 3.098988], [0.150124, 5.924859, 6.197976], [0.150124, 5.924859, 9.296964], [2.925549, 6.265651, 3.098988], [2.925549, 6.265651, 6.197976], [2.925549, 6.265651, 9.296964], [0.339033, 10.262508, 0.0], [0.339033, 10.262508, 3.098988], [0.339033, 10.262508, 6.197976], [0.339033, 10.262508, 9.296964], [2.870579, 10.351202, 3.098988], [2.870579, 10.351202, 6.197976], [2.870579, 10.351202, 9.296964], [4.369577, 0.032636, 1.549494], [4.369577, 0.032636, 4.648482], [4.369577, 0.032636, 7.74747], [1.502623, 3.76859, 1.549494], [1.502623, 3.76859, 4.648482], [1.502623, 3.76859, 7.74747], [1.502623, 3.76859, 10.846458], [4.369345, 3.998064, 1.549494], [4.369345, 3.998064, 4.648482], [4.369345, 3.998064, 7.74747], [-1.293673, 8.192446, 1.549494], [-1.293673, 8.192446, 4.648482], [-1.293673, 8.192446, 7.74747], [-1.293673, 8.192446, 10.846458], [1.573049, 8.42192, 1.549494], [1.573049, 8.42192, 4.648482], [1.573049, 8.42192, 7.74747], [-1.293904, 12.157874, 1.549494], [-1.293904, 12.157874, 4.648482], [-1.293904, 12.157874, 7.74747], [-1.293904, 12.157874, 10.846458], [2.991902, 4.097412, 0.0], [2.991902, 4.097412, 3.098988], [2.991902, 4.097412, 6.197976], [2.991902, 4.097412, 9.296964], [0.08377, 8.093098, 3.098988], [0.08377, 8.093098, 6.197976], [0.08377, 8.093098, 9.296964], [1.339059, 1.801364, 1.549494], [1.339059, 1.801364, 4.648482], [1.339059, 1.801364, 7.74747], [1.736614, 10.389145, 1.549494], [1.736614, 10.389145, 4.648482], [1.736614, 10.389145, 7.74747], [1.736614, 10.389145, 10.846458], [4.398621, 1.035253, 0.0], [4.398621, 1.035253, 3.098988], [4.398621, 1.035253, 6.197976], [4.398621, 1.035253, 9.296964], [-1.322949, 11.155257, 3.098988], [-1.322949, 11.155257, 6.197976], [-1.322949, 11.155257, 9.296964], [0.049212, 4.916949, 1.549494], [0.049212, 4.916949, 4.648482], [0.049212, 4.916949, 7.74747], [3.02646, 7.27356, 1.549494], [3.02646, 7.27356, 4.648482], [3.02646, 7.27356, 7.74747], [3.02646, 7.27356, 10.846458], [0.184939, 1.973261, 12.349957], [0.184939, 1.973261, 15.356955], [0.184939, 1.973261, 18.363953], [2.835081, 2.122093, 12.349957], [2.835081, 2.122093, 15.356955], [2.835081, 2.122093, 18.363953], [2.835081, 2.122093, 0.0], [0.123, 6.054401, 12.349957], [0.123, 6.054401, 15.356955], [0.123, 6.054401, 18.363953], [2.952673, 6.136108, 12.349957], [2.952673, 6.136108, 15.356955], [2.952673, 6.136108, 18.363953], [2.952673, 6.136108, 0.0], [0.240592, 10.068417, 12.349957], [0.240592, 10.068417, 15.356955], [0.240592, 10.068417, 18.363953], [2.890733, 10.217248, 12.349957], [2.890733, 10.217248, 15.356955], [2.890733, 10.217248, 18.363953], [2.890733, 10.217248, 0.0], [4.348336, 0.040853, 10.846458], [4.348336, 0.040853, 13.853456], [4.348336, 0.040853, 16.860454], [4.348336, 0.040853, 19.867452], [1.636256, 3.973162, 13.853456], [1.636256, 3.973162, 16.860454], [1.636256, 3.973162, 19.867452], [4.286397, 4.121993, 10.846458], [4.286397, 4.121993, 13.853456], [4.286397, 4.121993, 16.860454], [4.286397, 4.121993, 19.867452], [-1.210725, 8.068516, 13.853456], [-1.210725, 8.068516, 16.860454], [-1.210725, 8.068516, 19.867452], [1.439417, 8.217348, 10.846458], [1.439417, 8.217348, 13.853456], [1.439417, 8.217348, 16.860454], [1.439417, 8.217348, 19.867452], [-1.272664, 12.149656, 13.853456], [-1.272664, 12.149656, 16.860454], [-1.272664, 12.149656, 19.867452], [3.054047, 4.167716, 12.349957], [3.054047, 4.167716, 15.356955], [3.054047, 4.167716, 18.363953], [0.021626, 8.022793, 12.349957], [0.021626, 8.022793, 15.356955], [0.021626, 8.022793, 18.363953], [0.021626, 8.022793, 0.0], [1.417289, 1.927538, 10.846458], [1.417289, 1.927538, 13.853456], [1.417289, 1.927538, 16.860454], [1.417289, 1.927538, 19.867452], [1.658383, 10.262971, 13.853456], [1.658383, 10.262971, 16.860454], [1.658383, 10.262971, 19.867452], [4.420685, 1.098929, 12.349957], [4.420685, 1.098929, 15.356955], [4.420685, 1.098929, 18.363953], [-1.345013, 11.091581, 12.349957], [-1.345013, 11.091581, 15.356955], [-1.345013, 11.091581, 18.363953], [-1.345013, 11.091581, 0.0], [0.050651, 4.996326, 10.846458], [0.050651, 4.996326, 13.853456], [0.050651, 4.996326, 16.860454], [0.050651, 4.996326, 19.867452], [3.025021, 7.194184, 13.853456], [3.025021, 7.194184, 16.860454], [3.025021, 7.194184, 19.867452]]}, "structure_after_relaxing_A": {"symbols": ["O", "O", "O", "O", "O", "O", "O", "O", "O", "O", "O", "O", "O", "O", "O", "O", "O", "O", "O", "O", "O", "O", "O", "O", "O", "O", "O", "O", "O", "O", "O", "O", "O", "O", "O", "O", "O", "O", "O", "O", "O", "O", "In", "In", "In", "In", "In", "In", "In", "Al", "Al", "Al", "Al", "Al", "Al", "Al", "Ga", "Ga", "Ga", "Ga", "Ga", "Ga", "Ga", "Ga", "Ga", "Ga", "Ga", "Ga", "Ga", "Ga", "O", "O", "O", "O", "O", "O", "O", "O", "O", "O", "O", "O", "O", "O", "O", "O", "O", "O", "O", "O", "O", "O", "O", "O", "O", "O", "O", "O", "O", "O", "O", "O", "O", "O", "O", "O", "O", "O", "O", "O", "O", "O", "Ga", "Ga", "Ga", "Ga", "Ga", "Ga", "Ga", "Ga", "Ga", "Ga", "Ga", "Ga", "Ga", "Ga", "Ga", "Ga", "Ga", "Ga", "Ga", "Ga", "Ga", "Ga", "Ga", "Ga", "Ga", "Ga", "Ga", "Ga"], "cell": [[5.867, 0.0, 0.0], [-2.791328, 12.19051, 0.0], [0.0, 0.0, 21.370951]], "positions": [[0.177991, 1.890336, 0.105554], [0.200822, 1.841921, 3.118307], [0.205094, 1.839308, 6.197976], [0.171052, 1.886183, 9.222844], [2.736417, 1.944946, 3.102668], [2.73664, 1.928002, 6.197976], [2.756458, 1.96345, 9.245427], [0.153668, 6.061548, 0.032756], [0.177325, 5.936352, 3.120512], [0.150124, 5.924859, 6.197976], [0.130233, 5.902383, 9.289605], [2.969352, 6.307285, 3.079264], [2.925549, 6.265651, 6.197976], [2.941806, 6.300251, 9.293466], [0.268826, 10.123211, 0.070776], [0.332742, 10.246952, 3.105142], [0.339033, 10.262508, 6.197976], [0.327997, 10.230205, 9.29896], [2.871788, 10.312375, 3.11073], [2.870579, 10.351202, 6.197976], [2.859249, 10.310206, 9.275882], [4.346942, -0.00541, 1.581983], [4.369577, 0.032636, 4.648482], [4.361203, 0.011332, 7.735565], [1.519697, 3.814475, 1.550284], [1.502623, 3.76859, 4.648482], [1.520914, 3.781206, 7.756991], [1.576961, 3.904244, 10.930683], [4.404562, 4.037977, 1.547166], [4.369345, 3.998064, 4.648482], [4.360121, 4.006214, 7.761992], [-1.208965, 8.155628, 1.412704], [-1.293673, 8.192446, 4.648482], [-1.287286, 8.204094, 7.765594], [-1.248019, 8.127391, 10.979749], [1.516529, 8.376326, 1.481823], [1.573049, 8.42192, 4.648482], [1.555766, 8.413424, 7.756558], [-1.294617, 12.165005, 1.573488], [-1.293904, 12.157874, 4.648482], [-1.295478, 12.161466, 7.746424], [-1.283006, 12.13263, 10.813657], [3.043325, 4.136361, -0.021262], [3.003869, 4.136824, 3.086004], [2.991902, 4.097412, 6.197976], [3.021155, 4.146714, 9.346244], [0.068869, 8.076502, 3.065528], [0.08377, 8.093098, 6.197976], [0.06063, 8.048736, 9.346544], [1.357826, 1.833483, 1.602023], [1.339059, 1.801364, 4.648482], [1.355327, 1.821223, 7.720243], [1.690294, 10.333094, 1.595777], [1.736614, 10.389145, 4.648482], [1.724682, 10.362013, 7.72883], [1.683431, 10.329253, 10.788789], [4.399877, 1.036023, 0.069387], [4.393699, 1.041069, 3.106828], [4.398621, 1.035253, 6.197976], [4.392318, 1.025387, 9.267668], [-1.332574, 11.146652, 3.109243], [-1.322949, 11.155257, 6.197976], [-1.337454, 11.126028, 9.269604], [0.076147, 4.985029, 1.538231], [0.049212, 4.916949, 4.648482], [0.053397, 4.905088, 7.740906], [3.043932, 7.321007, 1.522876], [3.02646, 7.27356, 4.648482], [3.026294, 7.288625, 7.741097], [3.022188, 7.247317, 10.882437], [0.176045, 1.923496, 12.328433], [0.184939, 1.973261, 15.356955], [0.185369, 1.927356, 18.373347], [2.824427, 2.092817, 12.352883], [2.835081, 2.122093, 15.356955], [2.825287, 2.109425, 18.373388], [2.759389, 1.967912, 0.087509], [0.139838, 6.088438, 12.345467], [0.123, 6.054401, 15.356955], [0.148574, 6.093452, 18.345067], [2.938073, 6.121664, 12.341137], [2.952673, 6.136108, 15.356955], [2.957853, 6.151835, 18.383837], [2.956808, 6.260826, 0.035144], [0.262048, 10.107518, 12.309294], [0.240592, 10.068417, 15.356955], [0.243444, 10.079277, 18.365467], [2.853666, 10.281792, 12.276198], [2.890733, 10.217248, 15.356955], [2.884675, 10.218793, 18.385086], [2.863601, 10.289567, 0.107416], [4.351358, 0.014021, 10.814938], [4.342927, 0.044433, 13.852939], [4.348336, 0.040853, 16.860454], [4.343571, 0.046304, 19.888109], [1.629882, 3.967969, 13.860731], [1.636256, 3.973162, 16.860454], [1.574884, 3.9321, 19.783933], [4.330048, 4.067103, 10.98082], [4.294114, 4.128156, 13.877754], [4.286397, 4.121993, 16.860454], [4.365773, 4.099649, 19.732723], [-1.218616, 8.080469, 13.875641], [-1.210725, 8.068516, 16.860454], [-1.185007, 8.101389, 19.853808], [1.514168, 8.345913, 10.917242], [1.447704, 8.230205, 13.856164], [1.439417, 8.217348, 16.860454], [1.450292, 8.26116, 19.882635], [-1.280761, 12.130914, 13.841785], [-1.272664, 12.149656, 16.860454], [-1.289947, 12.114524, 19.894714], [3.040523, 4.125313, 12.406305], [3.054047, 4.167716, 15.356955], [3.045237, 4.152802, 18.326418], [0.039531, 8.07884, 12.402505], [0.021626, 8.022793, 15.356955], [0.030481, 8.057227, 18.3457], [0.055481, 8.090809, -0.02977], [1.357391, 1.862564, 10.787663], [1.408036, 1.898301, 13.836992], [1.417289, 1.927538, 16.860454], [1.359851, 1.866252, 19.910414], [1.671064, 10.287661, 13.829405], [1.658383, 10.262971, 16.860454], [1.676297, 10.298785, 19.918317], [4.403055, 1.071253, 12.32364], [4.420685, 1.098929, 15.356955], [4.405244, 1.091986, 18.37307], [-1.349994, 11.084506, 12.322107], [-1.345013, 11.091581, 15.356955], [-1.348148, 11.09075, 18.369924], [-1.342115, 11.103339, 0.067566], [0.046202, 4.970397, 10.884402], [0.053182, 5.01041, 13.846215], [0.050651, 4.996326, 16.860454], [0.065414, 5.0464, 19.847181], [3.027044, 7.185469, 13.848036], [3.025021, 7.194184, 16.860454], [3.042949, 7.2529, 19.862944]]}}, "run_times": ["r²SCAN relaxation of a strained layer in the DFT code, 2 runs (20 atoms): 19 to 36 s each on 16 vCPUs (AMD EPYC).", "r²SCAN bands and permittivity of a strained layer in the DFT code, 2 runs (20 atoms): 110 to 117 s each on 16 vCPUs (AMD EPYC).", "r²SCAN, HSE06, dielectric-dependent hybrid and spin–orbit levels of a strained layer in the DFT code, 2 runs (20 atoms): 87 to 138 s each on 16 vCPUs (AMD EPYC).", "r²SCAN relaxation of the superlattice (140 atoms): 245 s on 16 vCPUs (AMD EPYC)."]}